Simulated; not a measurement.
{"formula": "Mn3Zn11", "space_group": "Immm", "property": "magnetic ground state among collinear orders", "method": {"name": "r²SCAN", "program": "dft", "known_error": "On metals of V to Ni other than oxides and halides in our tests, it told rightly whether a magnet has a net moment or is an antiferromagnet in 82 of 96, made strong magnets' net moments 14% too large on average, and gave moments to 13 of 22 that have no magnetic order. Its competing phases and elements may have used any of our builds. Put on one zero, their energies agreed within 0.13 meV per atom in nine of ten, but about one magnetic run in fifty ended in another state."}, "notes": ["The moments are spins alone, and a site's is that within a sphere whose radius is about 0.4 of its atom's shortest bond.", "A label such as Mn1 counts that element's sites, in the structure's order.", "Plain r²SCAN's moments in the antiferromagnetic metals that we tested were about right where the measured ones are large, but 1 to 2 μB too high where those are about 2 μB or less. Plain r²SCAN also gives moments, small or large, to many metals that have no magnetic order."], "caution": "Some of these results are doubtful; see the notes after them.", "structure": {"cell": {"a": 2.752, "b": 11.684, "c": 12.768}, "sites": [["Mn", "2a", 0, 0, 0], ["Mn", "4i", 0, 0, 0.3211], ["Zn", "2d", 0.5, 0, 0.5], ["Zn", "4h", 0, 0.2827, 0.5], ["Zn", "8l", 0, 0.3062, 0.1518], ["Zn", "8l", 0, 0.3945, 0.335]], "relaxed_in": "r²SCAN", "starting_structure": "a calculated one from the Alexandria database"}, "values": {"magnetic_order": "antiferromagnetic", "kind_of_order_is_decided_in_this_method": false, "net_moment_μB_per_formula_unit": 0.0, "site_moments_μB": {"Mn1": [3.86, -3.86], "Mn2": [3.7, -3.7], "Zn1": [0.08, -0.08], "Zn4": [0.04, -0.04]}, "list_of_orders": [{"order": "spins opposed in none of the Mn1–Mn1 pairs at 2.74 Å, all of the Mn1–Mn2 pairs at 4.09 Å, none of the Mn2–Mn2 pairs at 4.57 Å and none at 6.29 Å", "energy_meV_per_magnetic_atom": -8.5}, {"order": "the ground state's order (spins opposed in none of the Mn1–Mn1 pairs at 2.74 Å, none of the Mn1–Mn2 pairs at 4.09 Å, none of the Mn2–Mn2 pairs at 4.57 Å and all at 6.29 Å)", "energy_meV_per_magnetic_atom": -7.6}, {"order": "spins opposed in none of the Mn1–Mn1 pairs at 2.74 Å, none of the Mn1–Mn2 pairs at 4.09 Å, all of the Mn2–Mn2 pairs at 4.57 Å and half at 6.29 Å", "energy_meV_per_magnetic_atom": -3.6}, {"order": "parallel spins", "energy_meV_per_magnetic_atom": 0}, {"order": "spins opposed in all of the Mn1–Mn1 pairs at 2.74 Å, none of the Mn1–Mn2 pairs at 4.09 Å, none of the Mn2–Mn2 pairs at 4.57 Å and half at 6.29 Å", "energy_meV_per_magnetic_atom": 111}]}, "ground_state": {"method": "r²SCAN", "program": "dft", "energy_above_hull_meV_per_atom": 56}, "notes_on_the_results": {"notes": ["By their coarse meshes of k-points, the list's energies can be several meV off.", "The magnetic order is undecided, since the lowest states are too close to rank with confidence. One of them has a net moment of 3.4 μB per formula unit, and the values are for another. Spins are parallel out to 5.50 Å, and opposed in all of the Mn2–Mn2 pairs at 6.27 Å and in all of the Mn1–Mn2 pairs at 6.42 Å. The spins form alternating (010) layers, 5.8 Å apart.", "This is the lowest state found from 11 collinear starts. The list's distances and energies, per Mn, are from rougher runs with fewer k-points, on the structure relaxed from parallel spins. With the two compared states relaxed and with the full k-points, this state lies 5.0 meV per Mn below parallel spins. The order that is lowest in the list ends 3.7 meV per Mn above this one. The list leaves out further states, from −2.9 up."]}}